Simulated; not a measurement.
{"formula": "GaAs", "space_group": "F-43m", "property": "the electronic and static permittivities, Born charges and optical vibrations at Γ", "method": {"name": "the dielectric response, starting from the crystal as relaxed in r²SCAN0", "program": "our DFT code", "run_in": "r²SCAN0", "by_quantity": ["birefringence: r²SCAN0, of the electrons alone, at long wavelengths; in size", "refractive index: r²SCAN0, of the electrons alone, at long wavelengths"], "in_general": "Perturbation theory gives the electronic permittivity and, except in most magnets, the Born charges. Where it can't take the ground state's functional, another stands in. Harmonic vibrations give the ions' part. Against measurements, r²SCAN's electronic permittivity was typically 5% off (HSE06's 2%), at worst 31% high or 66% low, and the top frequency 3%. Across 120 crystals, r²SCAN's static permittivity was typically 4% off below 20, and 21% above. Our DFT code gives the electrons' response and force constants. A repeat uses VASP. Our own scripts take slopes where runs give only forces or Berry phases, impose symmetry and sum rules, find the modes, and apply Gonze and Lee's formulas.", "caveats": ["Our DFT code calculated the response to a field and the vibrations at Γ by perturbation theory in r²SCAN0, for the relaxed crystal. The field's k-mesh was a little too coarse. So the response is corrected by two thirds of the change that r²SCAN shows from that mesh to a converged one, since HSE06's electronic permittivity changed by about that share in our tests."]}, "values": {"electronic_permittivity": 9.94, "static_permittivity": 11.8, "refractive_index": 3.153, "birefringence": 0, "lowest_optical_vibration_at_Γ_in_cm⁻¹": 275, "highest_vibration_at_Γ_without_the_longitudinal_shift_in_cm⁻¹": 275, "highest_vibration_at_Γ_with_the_longitudinal_shift_in_cm⁻¹": 300}, "structure": {"cell": {"a": 5.641}, "sites": [["Ga", "4a", 0, 0, 0], ["As", "4c", 0.25, 0.25, 0.25]], "relaxed_in": "r²SCAN0", "starting_structure": "a measured one from the Crystallography Open Database"}, "notes_on_the_results": {"notes": ["Our DFT code calculated the response to a field and the vibrations at Γ by perturbation theory in r²SCAN0, for the relaxed crystal. The field's k-mesh was a little too coarse. So the response is corrected by two thirds of the change that r²SCAN shows from that mesh to a converged one, since HSE06's electronic permittivity changed by about that share in our tests. Uncorrected, its mean is 9.70.", "Electronic permittivity ε∞, with the ions held: 9.94. Well below the gap and above the vibrations, the mean gives a refractive index of 3.153.", "Born charges in e, as means over directions: Ga +2.17, As −2.17.", "Static permittivity, with the ions free and the cell held: 11.8. The ions' part comes from the vibration at 275 cm⁻¹, whose kinetic energy is 52% Ga and 48% As.", "Optical vibrations at Γ, without the longitudinal shift, in cm⁻¹: 275* (×3). Those marked * are infrared-active. With the field that a long polar wave brings, the highest frequency in any direction is 300 cm⁻¹."]}, "run_times": {"this_calculation": ["Our DFT code, r²SCAN0 DFPT Γ-point phonons with their ground state (2 atoms, 8×8×8 k-mesh): 90 s on 16 vCPUs (Intel Xeon).", "Our DFT code, r²SCAN0 single point (2 atoms, 6×6×6 k-mesh): 6 s on 16 vCPUs (Intel Xeon).", "Our DFT code, r²SCAN0 DFPT permittivity and Born charges with their ground state, 2 runs (2 atoms): 18 s (6×6×6 k-mesh) and 79 s (9×9×9 k-mesh) on 16 vCPUs (Intel Xeon).", "Our DFT code, r²SCAN DFPT permittivity and Born charges with their ground state, 2 runs (2 atoms): 68 s (9×9×9 k-mesh) and 2.2 min (8×8×8 k-mesh, 10×10×10 non-uniform k-mesh for the field's response in a reduced basis) on 4 vCPUs (Intel Xeon).", "Together these used 65 vCPU-minutes."]}}